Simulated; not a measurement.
{"formula": "Ca2MnNbO6", "space_group": "P2_1/c", "property": "dielectric response", "method": {"name": "r²SCAN+U (U = 1.7 eV on Mn) finite displacements for the vibrations and the Born charges, by forces and Berry phases, and HSE06 perturbation theory for the electronic permittivity, at 0 K, in its magnetic order and averaged over that order's domains", "program": "dft", "known_error": "In our tests of this method on magnetic insulators in which HSE06 gave a value, most of them with a U, the electronic permittivity was typically 5% from the measured one (12 crystals, whose mean errors reached 10%), and the static one typically 7% (15, many measured at room temperature, whose mean errors reached 21%)."}, "notes": ["Perturbation theory here doesn't take r²SCAN with spin, so the electronic permittivity is HSE06's, on the same structure.", "The indices and the reflectance, at normal incidence, hold well below the gap and above the vibrations, and the polarisability is by Clausius and Mossotti's relation. A single permittivity is a mean over directions, and the single index and the reflectance follow from the mean electronic permittivity. The principal indices are listed lowest first, and the birefringence is their spread.", "Tensors have x along a and y in the plane of a and b, and a Born tensor is that of the atom at its site's listed position, with a row for each direction of the field. An element's sites are numbered in the structure's order.", "The listed frequencies are harmonic, at Γ and transverse, with each degenerate set given once. Stability away from Γ wasn't calculated.", "The remaining notes are on the crystal's structure and ground state.", "In our tests on oxides, the gap in r²SCAN with a U missed measured ones by 0.5 eV on average, and was about as often too wide as too narrow.", "r²SCAN+U can choose the wrong magnetic order, or give one to a crystal that really has none."], "caution": "Some of these results are doubtful; see the notes after them.", "values": {"static_permittivity": 29.4, "electronic_permittivity": 4.81, "ionic_permittivity": 24.6, "refractive_index": 2.19, "principal_refractive_indices": [2.158, 2.183, 2.238], "birefringence": 0.08, "reflectance_below_the_gap": 0.14, "electronic_polarisability_Å3_per_formula_unit": 15.6, "static_permittivity_tensor": [[28.3, 0, 2.9], [0, 27.1, 0], [2.9, 0, 32.6]], "electronic_permittivity_tensor": [[4.7, 0, -0.12], [0, 4.76, 0], [-0.12, 0, 4.96]], "born_charges_e": [{"site": "Ca", "mean": 2.43, "tensor": [[2.46, -0.16, -0.09], [-0.22, 2.43, 0.06], [-0.02, 0.02, 2.4]]}, {"site": "Mn", "mean": 4.08, "tensor": [[3.73, -0.36, 0.35], [0.37, 3.85, 0.12], [-0.68, 0.23, 4.66]]}, {"site": "Nb", "mean": 7.35, "tensor": [[7.19, -0.49, -0.62], [0.26, 7.28, -0.06], [0.72, -0.35, 7.59]]}, {"site": "O1", "mean": -2.74, "tensor": [[-1.74, 0.02, -0.13], [-0.11, -1.53, 0.02], [-0.25, 0.13, -4.95]]}, {"site": "O2", "mean": -2.69, "tensor": [[-3.37, 1.17, 0.17], [1.23, -2.91, -0.1], [0.14, -0.07, -1.78]]}, {"site": "O3", "mean": -2.72, "tensor": [[-2.81, -1.28, 0.18], [-1.24, -3.56, 0.27], [0.11, 0.27, -1.79]]}], "infrared_active_frequencies_cm-1": [113, 124, 143, 153, 167, 171, 175, 205, 213, 230, 233, 233, 244, 271, 277, 304, 307, 311, 320, 331, 333, 344, 366, 410, 433, 435, 485, 525, 531, 533, 551, 566, 567], "permittivity_that_each_adds": [0.23, 0.7, 0.26, 3.62, 0.05, 0.37, 0.45, 1.92, 0.88, 0.13, 2.6, 2.04, 1.89, 0.14, 2.49, 1.9, 0.05, 0.23, 0.32, 0.57, 0.43, 0.23, 0.44, 0.58, 0.01, 0.03, 0.03, 0.02, 0.03, 0.57, 0.47, 0.87, 0.0], "other_optical_frequencies_cm-1": [159, 177, 179, 183, 197, 202, 222, 248, 253, 265, 315, 334, 350, 366, 368, 380, 445, 456, 461, 491, 595, 723, 774, 787], "highest_polar_longitudinal_frequency_cm-1": 805}, "structure": {"cell": {"a": 5.481, "b": 5.642, "c": 9.29, "beta": 125.74}, "sites": [["Ca", "4e", 0.2592, 0.0517, 0.7498], ["Mn", "2a", 0, 0, 0], ["Nb", "2d", 0.5, 0, 0.5], ["O", "4e", 0.1553, 0.0274, 0.2427], ["O", "4e", 0.254, 0.6952, 0.0457], ["O", "4e", 0.3516, 0.2104, 0.0462]], "relaxed_in": "r²SCAN+U (U = 1.7 eV on Mn)", "starting_structure": "a calculated one from the Alexandria database"}, "ground_state": {"method": "r²SCAN+U", "program": "dft", "energy_above_hull_meV_per_atom": 7, "magnetic_order": "antiferromagnetic"}, "notes_on_the_results": {"notes": ["Of the 24.6 that the ions add to the mean permittivity, 3.62 comes from the vibration at 153 cm⁻¹ (kinetic energy 59% O and 31% Ca), 2.60 from that at 233 cm⁻¹ (34% O, 29% Nb, 27% Mn and 10% Ca) and 2.49 from that at 277 cm⁻¹ (49% O, 19% Nb, 19% Ca and 13% Mn). The lowest vibration that adds 0.1 or more is at 113 cm⁻¹ (45% Nb, 35% Ca and 20% O), and adds 0.23. The polar vibrations' mean frequency, weighted by what each adds and taken over inverse squares, is 215 cm⁻¹.", "The lowest optical vibration's kinetic energy is 45% Nb, 35% Ca and 20% O, and the highest one's 100% O.", "Where the gap without exact exchange is narrow or closed, as it is here, HSE06's electronic permittivity can be far off.", "The structure's symmetry forbids piezoelectricity.", "For comparison, the crystal was relaxed again and calculated wholly in PBEsol, with a U of 3.9 eV on Mn. Its volume there is 0.5% smaller, and its space group is P-1. Its gap on the k-mesh is then 0.87 eV. That gives a mean electronic permittivity of 5.80 and a static one of 29.7, with the lowest vibration at 105 cm⁻¹. That relaxation, and any run in PBEsol with phonons or Berry phases, count in this record's times, but not in its values."]}, "run_times": {"this_property": ["r²SCAN+U finite-difference Γ-point phonons with their ground state (40 atoms, 48 k-points, spin-polarised): 83 min on 16 vCPUs (Intel Xeon).", "r²SCAN+U single point with Berry-phase polarisation, 61 runs (40 atoms, 5×5×5 k-mesh, spin-polarised): 66 s to 6.7 min each on 16 vCPUs, summing to 3.6 h.", "HSE06 single point (40 atoms, 16 k-points, spin-polarised): 20 min on 16 vCPUs (Intel Xeon).", "HSE06 DFPT permittivity and Born charges with their ground state (40 atoms, 16 k-points, further k-points of its own for the field's response, spin-polarised): 53 min on 32 vCPUs (Intel Xeon).", "PBEsol+U single point, 6 runs (40 atoms, spin-polarised): from 19 s (24 k-points) to 91 s (90 k-points) on 16 vCPUs (Intel Xeon), summing to 4.0 min.", "PBEsol+U search for the lowest filling of the orbitals, 2 runs (40 atoms, 8 k-points, spin-polarised, light settings): 34 s to 2.0 min each on 4 vCPUs (Intel Xeon).", "PBEsol+U relaxation, 2 runs (40 atoms, 48 k-points, spin-polarised): 76 s (5 steps) and 1.8 min (13 steps) on 16 vCPUs (Intel Xeon).", "PBEsol+U single point with band energies, 3 runs (40 atoms, 90 k-points, spin-polarised): from 55 s (bands at 15 k-points) to 2.3 min (bands at 175 k-points) on 16 vCPUs (Intel Xeon), summing to 4.6 min.", "PBEsol+U DFPT Γ-point phonons, permittivity and Born charges with their ground state (40 atoms, 48 k-points, further k-points of its own for the field's response, spin-polarised): 17 min on 16 vCPUs (Intel Xeon).", "Together these used 121 vCPU-hours."]}}